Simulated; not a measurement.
{"formula": "CaNiSn", "space_group": "P2_1/c", "property": "band gap", "method": {"name": "HSE06, without phonons or spin–orbit coupling", "program": "dft", "known_error": "In our tests HSE06 closed several narrow gaps, of up to 0.3 eV, and an optical one of 0.75 eV. A zero can also be false where the real crystal has a lower symmetry."}, "caution": "The crystal's structure or ground state is in some doubt; see the notes after the results.", "structure": {"cell": {"a": 6.401, "b": 6.387, "c": 8, "beta": 124.61}, "sites": [["Ca", "4e", 0.2095, 0.1418, 0.4195], ["Ni", "4e", 0.3733, 0.5887, 0.3322], ["Sn", "4e", 0.2523, 0.6372, 0.5754]], "relaxed_in": "r²SCAN", "starting_structure": "a calculated one from the Alexandria database"}, "values": {"band_gap_eV": 0.0, "band_gap_with_spin_orbit_eV": null}, "ground_state": {"method": "r²SCAN", "program": "dft", "energy_above_hull_meV_per_atom": 18, "band_gap_eV": 0.0, "band_gap_with_spin_orbit_eV": 0.0, "magnetic_order": "none"}, "notes_on_the_results": {"notes": ["HSE06 with spin–orbit coupling wasn't run, since so plain a metal would have no gap with it either.", "The remaining notes are on the crystal's structure and ground state.", "Another structure of this formula, one built by analogy with a form of CaPdSn, in space group Pnma, lies 14 meV per atom below the crystal."]}, "run_times": {"this_property": ["HSE06 single point with band energies (12 atoms, 72 k-points, bands at 11 k-points): 69 s on 16 vCPUs (Intel Xeon)."]}}